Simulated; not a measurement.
{"formula": "La2Cu2Ag", "space_group": "Cmmm", "property": "orbital make-up of the electronic states", "method": {"name": "r²SCAN, with Löwdin's projections of the states", "program": "our DFT code", "known_error": "In our tests on 61 crystals, our DFT code and VASP agreed within 0.05 eV on a centre and 1 point on a share nine times in ten, but another choice of orbitals often changes a share by 10 to 60% of itself, and typically moves a centre by 0.1 eV, or by 0.3 for an early metal's d and 0.7 for a metal's p."}, "notes": ["Our DFT code projects the states on free atoms' orbitals, made orthogonal by Löwdin's method, and our own script averages over energy, so counts and shares are approximate.", "A shell's centre is the mean energy of the middle 80% of its filled states, over all its element's atoms, and its marks are the means around their 10% and 90% points. Its count includes its share of the bonds, so a formally empty shell has one too.", "Energies are from the Fermi level, and states are counted down to −12 eV, or −17 for La 5d. A shell may have gaps between its marks, so its centre is a mean and needn't be a level. Weight in a distant band can pull a mark far out, and the centre too.", "Densities of states are of both spins, and are converged to about 5%, except beside narrow peaks and in dips. Those at the Fermi level are averaged over about 0.1 eV, so beside a steep edge they take in its tail.", "The rest of the states lies in shells that aren't named, such as most elements' outer s, or in no orbital, as between the atoms. Most metals' empty p shells aren't projected on, so their neighbours' counts and shares take in part of that weight.", "The d shell of La is wide enough to take in part of the neighbours' states, so its weight in the filled states and at the Fermi level can be too high.", "The f shell of La is empty in the free atom, so its count is mixed in from other states, and its weight in the filled states and at the Fermi level depends much on the projection."], "values": {"filled_shells": {"La 5d": {"electrons_per_atom": 2.4, "centre_eV": -2.0, "lower_mark_eV": -4.7, "upper_mark_eV": -0.2}, "La 4f": {"electrons_per_atom": 0.2, "centre_eV": -1.77, "lower_mark_eV": -4.4, "upper_mark_eV": -0.1}, "Cu 3d": {"electrons_per_atom": 9.7, "centre_eV": -3.33, "lower_mark_eV": -4.0, "upper_mark_eV": -2.6}, "Ag 4d": {"electrons_per_atom": 9.8, "centre_eV": -5.02, "lower_mark_eV": -5.3, "upper_mark_eV": -4.5}}, "states_at_the_fermi_level_per_eV_per_atom": 0.66, "mean_states_per_eV_per_atom_in_ranges_from_the_fermi_level": {"−1.5 to 0 eV": 0.52, "−0.3 to 0 eV": 0.62, "0 to 0.3 eV": 0.7, "0 to 1.5 eV": 0.98}, "shares_at_the_fermi_level_percent": {"La 5d": 63, "La 4f": 7, "Cu 3d": 4, "Ag 4d": 1, "the rest": 24}, "states_at_the_fermi_level_per_eV_per_atom_of_its_element": {"La 5d": 1.04, "La 4f": 0.12, "Cu 3d": 0.064, "Ag 4d": 0.048}}, "structure": {"cell": {"a": 4.188, "b": 14.378, "c": 3.862}, "sites": [["La", "4i", 0, 0.1267, 0], ["Cu", "4j", 0, 0.2967, 0.5], ["Ag", "2c", 0.5, 0, 0.5]], "relaxed_in": "r²SCAN", "starting_structure": "a calculated one from the Alexandria database"}, "ground_state": {"method": "r²SCAN", "program": "our DFT code", "energy_above_hull_meV_per_atom": 3, "magnetic_order": "none"}, "notes_on_the_results": {"notes": ["Within 1.5 eV of the Fermi level the density of states, per eV and atom and averaged over about 0.1 eV, is highest (1.68) at +0.55 eV. It stays above half of that from +0.28 to +0.97 eV. Within 1.5 eV of the Fermi level it is lowest (0.27) at −1.25 eV."]}, "run_times": {"this_property": ["Our DFT code, r²SCAN single point with density of states (5 atoms, 9×9×9 k-mesh, 4,352-point k-mesh for the density of states): 20 s on 16 vCPUs (AMD EPYC)."]}}